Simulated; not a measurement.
{"material": "amorphous SiO₂/largely crystalline HfO₂ with an oxide layer of 75% Li and 25% Pr", "family": "dipole layers between amorphous silica and largely crystalline hafnia", "design": {"dopant": "Pr", "codopant": "Li", "share": 75}, "added_cations_1e14_per_cm2": {"Li": 5.44, "Pr": 1.81}, "method": "Learned potentials made this structure. NEP89 quenched the two films, and PET-MAD relaxed them, and then, with every mass set to 25 u, melted the middle of the stack at 5000 K, held it at 3200 K for 4.5 ps, cooled it to 1400 K in 9 ps and then to 100 K, and relaxed it. r²SCAN in our DFT code at 500 eV (PAW, Γ point, dipole correction) then relaxed it for up to 12 steps, towards 0.12 eV/Å. Atoms tagged 0 stayed where the potentials put them, and those tagged 2 moved as one body. The undoped stacks' and crystalline oxides' values were calculated beforehand in our DFT code, with the same PAW files. A threshold shift is the vacuum step of a blank, which is the same stack with a layer of HfO₂, less this stack's. The learned potential is poor for open 4f shells, so it melted La in place of Pr, and only the DFT relaxation tells the two apart. There Pr is trivalent, with its 4f electrons held in the core, so their levels are left out of the gap.", "check_against_measurements": "This method missed its check: for six elements, differences between mean shifts were 0.32 V off, where 0.25 was allowed and predicting no change gives 0.44. That supports a large change's direction, and not its size. The other quantities are unchecked. No measured shift was compared for Li. No measured shift was compared for Pr.", "limits": "There is no silicon channel, gate metal or fixed charge, and the layer was put at the interface by hand. The potentials have no explicit long-range electrostatics. PET-MAD's energies favour large dipoles more than r²SCAN's do, so it probably exaggerates differences between layers. The slab's free faces can set its gap. The melt's height is fixed by an assumed volume for each oxide, which the added thickness mostly repeats.", "note": "This is one small glass. Its step scatters from glass to glass by 0.6 to 1.2 V, depending on the layer, so only the mean of many is a prediction. A state's shares are as our DFT code divides it among the atoms, and another division would give other shares.", "caution": "Some of these results are doubtful; see the notes after them.", "zero_of_the_shifts": "The blank only adds HfO₂ to HfO₂, which should shift nothing, yet its vacuum step lies 0.26 ± 0.05 V from that of the stack with no layer, for an unknown cause. So the zero of these shifts is unsure by about that much, and those from the blank were mostly more negative than the measured ones.", "threshold_shift_of_all_cells_V": {"mean": -0.906, "standard_error": 0.068, "cells": 128, "mean_from_the_stack_with_no_layer": -0.641}, "r2SCAN": {"vacuum_step_hafnia_less_silica_eV": -0.764, "slab_gap_eV": 3.984, "highest_filled_state_shares": {"O": 0.95, "Si": 0.01, "Hf": 0.03, "Li": 0.01, "Pr": 0.0}, "lowest_empty_state_shares": {"O": 0.47, "Si": 0.0, "Hf": 0.53, "Li": 0.0, "Pr": 0.0}, "threshold_shift_V": -0.912, "largest_force_left_eV_per_angstrom": 0.569, "dopants": {"Li": {"effective_coordination_number": 3.26, "oxygen_bond_angstrom": 1.967, "share_of_its_oxygens_on_Si": 0.5, "share_of_its_oxygens_on_Hf": 0.72}, "Pr": {"effective_coordination_number": 5.58, "oxygen_bond_angstrom": 2.426, "share_of_its_oxygens_on_Si": 0.25, "share_of_its_oxygens_on_Hf": 0.83}}, "Si_O_Si_bridges": 44, "oxygens_on_one_Si": 9, "O_O_bonds": 0}, "structure_from_the_learned_potentials": {"cell_angstrom": [10.5, 10.5, 28.0], "elements": "O O O O Si O O Si Si Si O O Si O O O O Si Si O O O O O Si Si O Si O O O O O Si Si Si O Si Si Si Si O O O O O O Si O O O O O O O O O O Si Si Si O O Si O O Si O O O Si O O O Hf O O Hf O O O Hf O O Hf O Hf Hf O O O O Hf Hf Hf O O O Hf Hf O O O O O O O Hf Hf Hf Hf O O Hf Hf O O O O Hf O O Hf Hf O Hf O Hf O O O Hf O O O O O O Hf O O O O O O O Li Li O O Li Li O Pr Li Pr Li O", "tags": "01001011111001110110111010011010100000000111001001101010000100000110111021211212122221222112111221122222221111111222111112112112121212122222121111111111111111", "positions_angstrom": [[6.782, 2.084, 7.466], [0.187, 6.967, 10.028], [2.41, 1.189, 8.264], [6.141, 0.869, 5.226], [8.89, 2.38, 13.148], [6.708, 7.78, 6.495], [3.795, 7.141, 12.003], [8.904, 10.162, 11.721], [10.225, 5.383, 9.738], [6.379, 9.71, 13.393], [2.37, 3.361, 12.034], [4.824, 8.987, 5.347], [7.979, 6.825, 6.913], [4.783, 2.128, 11.978], [4.903, 5.977, 9.925], [0.414, 4.122, 10.44], [10.348, 5.186, 8.148], [2.283, 0.536, 9.721], [9.077, 7.417, 9.769], [9.706, 1.882, 7.869], [10.32, 9.896, 12.478], [7.821, 9.261, 12.822], [8.668, 5.819, 10.17], [5.014, 4.557, 7.663], [5.069, 0.802, 11.082], [10.426, 5.354, 6.533], [1.465, 5.712, 6.081], [0.964, 2.898, 11.358], [1.955, 9.443, 9.428], [2.702, 5.34, 8.359], [1.292, 1.534, 10.535], [10.083, 3.88, 5.976], [10.425, 2.779, 12.588], [9.359, 0.531, 8.703], [7.016, 2.098, 5.853], [4.957, 0.007, 5.955], [5.346, 5.989, 5.405], [6.513, 0.741, 8.323], [1.21, 9.049, 7.987], [5.143, 7.518, 6.014], [9.977, 2.309, 6.322], [8.668, 8.615, 10.733], [2.023, 8.85, 13.318], [9.291, 1.994, 14.674], [9.336, 6.486, 6.037], [7.905, 10.429, 8.342], [3.635, 0.358, 10.535], [2.366, 6.455, 7.232], [0.948, 1.643, 5.987], [5.541, 10.164, 12.08], [6.052, 1.078, 9.837], [7.331, 5.355, 7.102], [7.927, 3.664, 13.082], [8.602, 1.874, 5.513], [3.883, 3.577, 9.903], [1.222, 7.476, 7.777], [6.362, 3.542, 5.453], [3.753, 7.246, 6.878], [2.174, 0.802, 6.667], [4.971, 6.16, 11.568], [5.979, 4.816, 6.383], [10.334, 9.829, 8.262], [5.356, 10.391, 7.552], [4.13, 4.898, 8.98], [1.809, 9.721, 6.639], [4.691, 4.63, 12.183], [3.899, 3.404, 11.526], [3.577, 0.885, 5.847], [9.334, 0.553, 10.314], [6.387, 6.351, 12.336], [0.913, 9.969, 13.691], [8.545, 7.534, 8.233], [7.63, 5.598, 20.947], [5.489, 8.574, 14.184], [2.378, 6.717, 21.244], [10.102, 9.333, 18.114], [8.266, 1.111, 12.371], [9.38, 1.466, 21.245], [1.131, 7.006, 16.616], [7.628, 8.124, 20.755], [7.359, 5.766, 15.431], [4.128, 4.134, 22.344], [4.12, 2.877, 20.761], [5.879, 8.09, 22.707], [2.378, 1.468, 21.245], [8.999, 6.352, 17.962], [5.88, 6.716, 21.239], [4.128, 9.383, 22.342], [2.381, 5.283, 22.774], [9.509, 3.676, 18.066], [5.969, 1.515, 19.16], [0.625, 8.124, 20.758], [7.151, 6.233, 17.371], [0.533, 2.383, 18.526], [3.442, 4.586, 18.92], [5.882, 5.282, 22.767], [0.627, 2.874, 20.762], [4.42, 0.674, 16.387], [4.407, 3.923, 16.04], [5.88, 1.466, 21.244], [9.379, 2.838, 22.715], [2.376, 8.09, 22.713], [5.879, 0.03, 22.77], [2.38, 0.032, 22.771], [4.128, 0.351, 20.951], [7.628, 2.874, 20.759], [5.808, 6.848, 19.025], [6.534, 4.856, 13.932], [7.679, 2.676, 18.442], [0.122, 5.33, 17.215], [4.15, 0.888, 18.32], [0.273, 9.631, 15.183], [4.699, 5.449, 14.723], [0.628, 9.379, 22.342], [7.629, 9.378, 22.34], [9.38, 0.029, 22.772], [5.234, 9.584, 18.324], [2.307, 1.454, 19.158], [2.625, 6.558, 19.208], [4.045, 7.819, 18.413], [0.271, 4.411, 15.541], [7.63, 0.349, 20.953], [0.949, 2.561, 14.965], [5.565, 9.478, 16.11], [9.378, 8.087, 22.71], [1.018, 8.925, 16.907], [1.561, 4.223, 18.308], [7.63, 4.132, 22.34], [5.891, 3.142, 14.97], [9.378, 5.281, 22.769], [0.688, 1.618, 16.706], [0.63, 4.131, 22.346], [4.085, 2.981, 17.87], [5.878, 2.842, 22.712], [4.112, 5.548, 17.381], [0.63, 0.348, 20.952], [0.631, 5.596, 20.953], [2.378, 2.841, 22.717], [9.381, 6.715, 21.24], [4.12, 8.126, 20.757], [9.357, 1.393, 19.209], [4.128, 5.6, 20.952], [6.726, 4.268, 17.781], [4.084, 8.146, 16.394], [1.524, 0.956, 13.852], [6.406, 0.294, 14.603], [7.789, 7.517, 12.16], [9.474, 0.698, 16.029], [7.742, 1.178, 17.12], [2.855, 3.162, 15.17], [2.392, 8.327, 11.455], [7.297, 1.833, 15.366], [7.066, 8.346, 16.861], [7.855, 9.718, 18.615], [4.803, 1.512, 14.576], [3.376, 7.244, 14.347], [0.964, 9.536, 19.493], [2.517, 9.345, 18.235]]}, "structure_after_r2SCAN": {"cell_angstrom": [10.5, 10.5, 28.0], "elements": "O O O O Si O O Si Si Si O O Si O O O O Si Si O O O O O Si Si O Si O O O O O Si Si Si O Si Si Si Si O O O O O O Si O O O O O O O O O O Si Si Si O O Si O O Si O O O Si O O O Hf O O Hf O O O Hf O O Hf O Hf Hf O O O O Hf Hf Hf O O O Hf Hf O O O O O O O Hf Hf Hf Hf O O Hf Hf O O O O Hf O O Hf Hf O Hf O Hf O O O Hf O O O O O O Hf O O O O O O O Li Li O O Li Li O Pr Li Pr Li O", "tags": "01001011111001110110111010011010100000000111001001101010000100000110111021211212122221222112111221122222221111111222111112112112121212122222121111111111111111", "positions_angstrom": [[6.782, 2.084, 7.466], [0.164, 7.0, 10.012], [2.41, 1.189, 8.264], [6.141, 0.869, 5.226], [8.852, 2.384, 13.043], [6.708, 7.78, 6.495], [3.932, 7.211, 11.956], [8.891, 10.173, 11.701], [10.215, 5.416, 9.731], [6.288, 9.715, 13.296], [2.34, 3.389, 12.019], [4.824, 8.987, 5.347], [7.979, 6.825, 6.913], [4.746, 2.134, 11.987], [4.956, 5.942, 9.926], [0.444, 4.175, 10.419], [10.348, 5.186, 8.148], [2.256, 0.543, 9.711], [9.058, 7.433, 9.776], [9.706, 1.882, 7.869], [10.335, 9.912, 12.404], [7.797, 9.294, 12.869], [8.66, 5.832, 10.164], [5.014, 4.557, 7.663], [5.046, 0.834, 11.044], [10.426, 5.354, 6.533], [1.465, 5.712, 6.081], [0.954, 2.921, 11.306], [1.962, 9.454, 9.41], [2.702, 5.34, 8.359], [1.273, 1.565, 10.482], [10.083, 3.88, 5.976], [10.391, 2.766, 12.496], [9.359, 0.531, 8.703], [7.016, 2.098, 5.853], [4.957, 0.007, 5.955], [5.346, 5.989, 5.405], [6.513, 0.741, 8.323], [1.21, 9.049, 7.987], [5.143, 7.518, 6.014], [9.977, 2.309, 6.322], [8.619, 8.634, 10.731], [2.122, 8.93, 13.251], [9.196, 1.982, 14.554], [9.336, 6.486, 6.037], [7.905, 10.429, 8.342], [3.593, 0.359, 10.555], [2.366, 6.455, 7.232], [0.948, 1.643, 5.987], [5.57, 10.102, 11.89], [5.998, 1.158, 9.794], [7.331, 5.355, 7.102], [7.94, 3.702, 12.926], [8.602, 1.874, 5.513], [3.886, 3.595, 9.93], [1.222, 7.476, 7.777], [6.362, 3.542, 5.453], [3.753, 7.246, 6.878], [2.174, 0.802, 6.667], [5.053, 6.151, 11.563], [5.979, 4.816, 6.383], [10.334, 9.829, 8.262], [5.356, 10.391, 7.552], [4.13, 4.898, 8.98], [1.809, 9.721, 6.639], [4.603, 4.694, 12.258], [3.882, 3.444, 11.554], [3.577, 0.885, 5.847], [9.347, 0.557, 10.298], [6.484, 6.305, 12.318], [0.99, 10.05, 13.555], [8.545, 7.534, 8.233], [7.153, 5.836, 20.635], [5.355, 8.614, 14.07], [1.901, 6.955, 20.932], [9.762, 9.601, 17.714], [8.196, 1.121, 12.27], [8.903, 1.703, 20.933], [0.542, 7.046, 16.354], [7.151, 8.362, 20.443], [7.978, 5.672, 15.453], [3.651, 4.371, 22.032], [3.643, 3.114, 20.449], [5.401, 8.327, 22.395], [1.901, 1.706, 20.933], [8.491, 6.527, 18.023], [5.403, 6.953, 20.927], [3.65, 9.62, 22.03], [1.904, 5.521, 22.462], [8.934, 3.751, 17.51], [5.467, 1.758, 18.854], [0.148, 8.361, 20.446], [6.788, 6.416, 17.161], [0.07, 2.657, 18.206], [2.791, 4.822, 18.557], [5.404, 5.519, 22.455], [0.149, 3.112, 20.451], [4.062, 0.903, 16.13], [4.442, 4.115, 16.0], [5.402, 1.704, 20.932], [8.902, 3.076, 22.403], [1.899, 8.328, 22.401], [5.401, 0.268, 22.458], [1.902, 0.27, 22.459], [3.651, 0.589, 20.64], [7.151, 3.111, 20.448], [5.379, 7.014, 18.747], [6.784, 4.935, 14.002], [7.185, 2.761, 18.103], [-0.634, 5.423, 16.589], [3.654, 1.072, 18.045], [0.288, 9.764, 15.007], [5.177, 5.811, 14.99], [0.151, 9.617, 22.03], [7.152, 9.616, 22.028], [8.902, 0.266, 22.46], [4.881, 9.794, 18.046], [1.811, 1.708, 18.877], [2.154, 6.848, 18.89], [3.673, 8.03, 18.182], [0.078, 4.476, 15.028], [7.152, 0.587, 20.641], [0.992, 2.709, 14.725], [5.191, 9.703, 15.911], [8.901, 8.325, 22.398], [0.764, 8.941, 16.712], [0.907, 4.523, 17.907], [7.153, 4.37, 22.028], [5.875, 3.283, 14.794], [8.901, 5.519, 22.457], [0.566, 1.866, 16.472], [0.152, 4.368, 22.034], [3.577, 3.212, 17.649], [5.4, 3.079, 22.4], [3.598, 5.768, 17.093], [0.152, 0.585, 20.64], [0.154, 5.834, 20.641], [1.9, 3.078, 22.405], [8.904, 6.953, 20.928], [3.643, 8.364, 20.446], [8.886, 1.615, 18.889], [3.651, 5.838, 20.64], [6.146, 4.399, 17.385], [3.596, 8.429, 16.139], [1.588, 1.047, 13.674], [6.127, 0.4, 14.398], [7.852, 7.553, 12.209], [9.468, 0.742, 15.89], [7.243, 1.191, 16.895], [2.857, 3.486, 14.908], [2.883, 8.663, 11.507], [7.164, 1.821, 15.096], [6.655, 8.419, 16.629], [7.53, 9.81, 18.352], [4.598, 1.77, 14.298], [3.343, 7.154, 14.224], [0.542, 9.877, 19.186], [2.182, 9.622, 18.045]]}, "notes_on_the_results": {"known_limit": "Where our DFT code holds a lanthanide's 4f shell in the core, it uses pslibrary's PAW files with an added f projector. That projector was set by agreement with VASP, so a repeat in VASP isn't wholly independent. "}, "run_times": ["melt and quench of 2 cells with the learned potential PET-MAD, 64 runs (158 atoms): 2,025 to 6,160 s each on 4 vCPUs (AMD EPYC, Intel Xeon).", "r²SCAN relaxation in our DFT code, 128 runs (158 atoms): 114 to 981 s each on 16 vCPUs (AMD EPYC, Intel Xeon).", "HSE06 single point in our DFT code, 4 runs (158 atoms): 711 to 928 s each on 16 vCPUs (Intel Xeon)."]}